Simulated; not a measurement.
{"formula": "KNaTl2Br8", "space_group": "I-4", "property": "Bader charges", "method": {"name": "r²SCAN+rVV10, with Bader's analysis of the density", "program": "our DFT code", "known_error": "In our tests on over 100 crystals, our DFT code's and VASP's mean charges of an element differed by 0.01 e in the median, and by about 0.3 e at most, in perchlorates, where our DFT code's match a calculation with all the electrons."}, "notes": ["A Bader charge is not an oxidation state: in a salt it's usually smaller, and in an alloy it also counts how the atoms share the space.", "Our own script averages the atoms' charges, and gives any maximum of the density on a bond between two like atoms of a non-metal or metalloid to those atoms.", "The values leave out spin–orbit coupling.", "The remaining notes are on the crystal's structure and ground state.", "The gap of a halide in r²SCAN+rVV10 is typically 25 to 35% too narrow, by our tests."], "values": {"mean_charges_e": {"K": 0.85, "Na": 0.9, "Tl": 1.12, "Br": -0.5}, "mean_basin_volumes_Å3": {"K": 20.6, "Na": 10.6, "Tl": 22.2, "Br": 39.2}}, "structure": {"cell": {"a": 7.05, "c": 15.859}, "sites": [["K", "2a", 0, 0, 0], ["Na", "2c", 0, 0.5, 0.25], ["Tl", "2b", 0, 0, 0.5], ["Tl", "2d", 0, 0.5, 0.75], ["Br", "8g", 0.1728, 0.2555, 0.4095], ["Br", "8g", 0.1825, 0.7634, 0.833]], "relaxed_in": "r²SCAN+rVV10", "starting_structure": "a calculated one from the Alexandria database"}, "ground_state": {"method": "r²SCAN+rVV10", "program": "our DFT code", "energy_above_hull_meV_per_atom": 16, "magnetic_order": "none"}, "run_times": {"this_property": ["Our DFT code, r²SCAN+rVV10 single point with Bader charges (12 atoms, 128 k-points): 54 s on 4 vCPUs (Intel Xeon)."]}}